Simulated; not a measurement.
{"material": "amorphous Hf₀.₅Mg₀.₅O₁.₂₉N₀.₁₄ on GaN", "family": "amorphous insulators on GaN and silicon carbide", "design": {"channel": "GaN", "host": "Mg", "guest": "Hf", "share": 0.5, "nitrogen": 0.1}, "what": "one cell of amorphous Hf₀.₅Mg₀.₅O₁.₂₉N₀.₁₄", "formula": "Hf23Mg23N6O60", "method": "Quenched from the melt with the learned potential PET-MAD, which also gave the vibrations, and relaxed with its cell in r²SCAN (our DFT code). The gap with vibrations is from one snapshot, so its difference from the gap at rest is noisy. A gap is at Γ. It passes over one filled level for every 20 anions, and up to as many empty ones that are spread over fewer than ten atoms. The optical permittivity is from r²SCAN in VASP.", "check_against_measurements": {"summary": "Barriers for holes were compared with 18 photoemission values from three groups, mostly of simple oxides on GaN. A change of insulator within one group's values was 0.63 eV off, against 1.03 eV for predicting no change, but among the metal oxides alone it was hardly better than predicting no change. Barriers for electrons failed the same check (1.6 eV off, no better than no change), and oxynitrides, the interface's own dipole and the other properties are unchecked.", "properties": {"barrier for holes": {"bar": "missed, with an error in a change of 0.63 eV, where 0.5 was allowed and predicting no change gives 1.03", "least_change_taken_as_resolved": "0.65 eV"}}, "failed": {"barrier for electrons": "an error in a change of 1.63 eV, against a bar of 0.50 and 1.60 for predicting no change"}}, "known_limit": "Against 12 measured cases on GaN and SiC, ten of this method's conduction edges were within about 0.8 eV, as often high as low. MgO's was about 3 eV too low, and that of an oxide of Al and Ti 1.5 eV too high. So a change in the barrier for electrons between insulators was no better than predicting none.", "caveats": ["By our own rule, a cell is partly crystallised if its cations' strongest Bragg peak is over half a perfect crystal's. Glassy ones have 0.15 to 0.4 of it, and some lie between.", "The hybrid's gaps of these glasses can miss those of real films by about 2 eV either way. Silica's is 9.9 eV against a measured 8.9 (Afanas'ev and Stesmans, 2000), and MgO's barriers on GaN are 2.3 eV for holes and 0.1 for electrons, against a measured 1.2 and 2.8 (Supardan and colleagues, 2019)."], "quench_ps": 13.8, "partly_crystallised": false, "density_g_cm3": 6.796, "optical_permittivity_zz": 3.81, "gap_ev": {"r2scan": 3.605, "hse06": 4.463, "dielectric_dependent_pbe0": 5.303, "dielectric_dependent_pbe0_with_vibrations": 5.156}, "cations": {"Hf": {"anions_around": 6.174, "median_bond_angstrom": 2.112}, "Mg": {"anions_around": 4.696, "median_bond_angstrom": 2.025}}, "largest_force_left_ev_angstrom": 0.016, "structure_from_learned_potential": {"lattice_angstrom": [[11.177, 0.0, 0.0], [0.0, 11.177, 0.0], [0.0, 0.0, 11.177]], "sites_fractional": [["O", 0.7102, 0.7912, 0.4016], ["O", 0.051, 0.5631, 0.6481], ["O", 0.959, 0.9179, 0.9388], ["O", 0.023, 0.5018, 0.0829], ["Hf", 0.9793, 0.9862, 0.3715], ["Hf", 0.7966, 0.7002, 0.2693], ["Hf", 0.4575, 0.3357, 0.412], ["Hf", 0.4917, 0.5891, 0.2213], ["O", 0.6361, 0.7473, 0.8585], ["Mg", 0.7355, 0.8733, 0.5669], ["N", 0.7213, 0.2782, 0.4213], ["Mg", 0.2213, 0.0904, 0.4533], ["Mg", 0.6094, 0.8812, 0.1255], ["O", 0.4563, 0.896, 0.2468], ["O", 0.4708, 0.3663, 0.8705], ["Mg", 0.6769, 0.5743, 0.8024], ["Hf", 0.4467, 0.0473, 0.6], ["O", 0.5848, 0.4688, 0.3309], ["N", 0.3304, 0.668, 0.1876], ["Hf", 0.3867, 0.5259, 0.8874], ["O", 0.1159, 0.4619, 0.392], ["Hf", 0.68, 0.108, 0.3655], ["O", 0.8409, 0.6389, 0.8456], ["Hf", 0.5253, 0.5671, 0.5765], ["O", 0.9141, 0.3454, 0.5645], ["O", 0.1433, 0.1804, 0.9477], ["Hf", 0.7463, 0.4017, 0.274], ["Mg", 0.9802, 0.5028, 0.5044], ["O", 0.6211, 0.7186, 0.2006], ["O", 0.2576, 0.0348, 0.6227], ["O", 0.3199, 0.6964, 0.9455], ["O", 0.8798, 0.9729, 0.5155], ["O", 0.7272, 0.2579, 0.7354], ["Hf", 0.1905, 0.8011, 0.8436], ["O", 0.3158, 0.012, 0.0964], ["O", 0.8666, 0.5646, 0.3686], ["O", 0.6241, 0.0483, 0.2005], ["O", 0.1383, 0.2862, 0.1688], ["O", 0.2449, 0.46, 0.0087], ["Mg", 0.0919, 0.3481, 0.0063], ["Mg", 0.563, 0.0038, 0.907], ["Mg", 0.9745, 0.6852, 0.7409], ["O", 0.3912, 0.1881, 0.7294], ["Mg", 0.0327, 0.222, 0.6141], ["O", 0.4899, 0.5, 0.0622], ["N", 0.3069, 0.2675, 0.4893], ["O", 0.852, 0.1086, 0.2996], ["O", 0.0302, 0.0943, 0.7392], ["Mg", 0.9527, 0.1974, 0.1722], ["O", 0.4635, 0.6584, 0.4013], ["Mg", 0.2257, 0.8587, 0.559], ["Hf", 0.8726, 0.5396, 0.9926], ["Mg", 0.5555, 0.2419, 0.7791], ["O", 0.0565, 0.1702, 0.4396], ["O", 0.0834, 0.8202, 0.6995], ["O", 0.691, 0.2884, 0.1508], ["O", 0.487, 0.8731, 0.9972], ["Mg", 0.1747, 0.2958, 0.3517], ["Hf", 0.4264, 0.0899, 0.2142], ["O", 0.3108, 0.7646, 0.7114], ["Mg", 0.992, 0.0889, 0.915], ["Hf", 0.5691, 0.338, 0.0232], ["O", 0.8641, 0.735, 0.0669], ["Hf", 0.7231, 0.3546, 0.5903], ["O", 0.1646, 0.2897, 0.7066], ["O", 0.2107, 0.7026, 0.4827], ["O", 0.0353, 0.0291, 0.1693], ["Mg", 0.1833, 0.1184, 0.1209], ["O", 0.6069, 0.1754, 0.9404], ["N", 0.5193, 0.9693, 0.7375], ["O", 0.8298, 0.8507, 0.7233], ["Mg", 0.2285, 0.6125, 0.63], ["Hf", 0.1708, 0.6192, 0.0659], ["O", 0.5691, 0.7587, 0.5911], ["O", 0.8793, 0.1848, 0.008], ["Hf", 0.5253, 0.8248, 0.4076], ["O", 0.9175, 0.3424, 0.2674], ["O", 0.5047, 0.169, 0.3655], ["O", 0.2615, 0.4915, 0.7631], ["Hf", 0.3343, 0.3502, 0.645], ["Hf", 0.2171, 0.1205, 0.7844], ["Mg", 0.82, 0.2972, 0.8797], ["Hf", 0.7951, 0.8195, 0.8966], ["Hf", 0.3492, 0.8349, 0.0961], ["Hf", 0.2429, 0.5962, 0.3535], ["O", 0.1065, 0.641, 0.2368], ["O", 0.7208, 0.4389, 0.9349], ["O", 0.7822, 0.5387, 0.1559], ["Mg", 0.0041, 0.4954, 0.257], ["Hf", 0.4927, 0.7868, 0.7541], ["O", 0.6142, 0.996, 0.4919], ["O", 0.1632, 0.8142, 0.0588], ["Mg", 0.9671, 0.9464, 0.6679], ["N", 0.5282, 0.362, 0.5856], ["N", 0.4934, 0.5901, 0.752], ["O", 0.9186, 0.8396, 0.2711], ["O", 0.7051, 0.5294, 0.624], ["Hf", 0.9992, 0.8639, 0.1036], ["Mg", 0.0887, 0.4438, 0.7675], ["O", 0.3504, 0.509, 0.5398], ["O", 0.273, 0.1343, 0.2891], ["O", 0.3934, 0.9125, 0.4929], ["Mg", 0.7256, 0.1177, 0.0668], ["O", 0.3533, 0.4409, 0.2906], ["O", 0.1321, 0.9395, 0.4321], ["Mg", 0.9041, 0.2493, 0.4129], ["Mg", 0.3062, 0.3613, 0.1403], ["O", 0.4384, 0.2486, 0.1204], ["O", 0.0797, 0.6603, 0.9019], ["O", 0.9639, 0.4026, 0.8849], ["O", 0.7147, 0.9501, 0.9946], ["O", 0.237, 0.9664, 0.8687]]}, "structure_after_r2scan": {"lattice_angstrom": [[11.208, -0.131, -0.046], [-0.131, 11.25, 0.136], [-0.046, 0.136, 11.065]], "sites_fractional": [["O", 0.7096, 0.7855, 0.3987], ["O", 0.0498, 0.5668, 0.6479], ["O", 0.96, 0.921, 0.9414], ["O", 0.0239, 0.4987, 0.0832], ["Hf", 0.9774, 0.9854, 0.3682], ["Hf", 0.796, 0.6986, 0.2677], ["Hf", 0.4625, 0.327, 0.4094], ["Hf", 0.4933, 0.5877, 0.2194], ["O", 0.636, 0.7497, 0.8613], ["Mg", 0.7375, 0.8685, 0.5667], ["N", 0.7174, 0.2745, 0.4231], ["Mg", 0.2168, 0.0947, 0.4544], ["Mg", 0.608, 0.8825, 0.1243], ["O", 0.4584, 0.8923, 0.2471], ["O", 0.4661, 0.3666, 0.8694], ["Mg", 0.6751, 0.5782, 0.8031], ["Hf", 0.4447, 0.0492, 0.5931], ["O", 0.5863, 0.4654, 0.3273], ["N", 0.3322, 0.6662, 0.1869], ["Hf", 0.3848, 0.5254, 0.8891], ["O", 0.1162, 0.4628, 0.3947], ["Hf", 0.6812, 0.1046, 0.3662], ["O", 0.8389, 0.6419, 0.8461], ["Hf", 0.5243, 0.5671, 0.5762], ["O", 0.9134, 0.3452, 0.5657], ["O", 0.146, 0.1806, 0.947], ["Hf", 0.7469, 0.4005, 0.2719], ["Mg", 0.9809, 0.5041, 0.5039], ["O", 0.6235, 0.7158, 0.1913], ["O", 0.259, 0.0335, 0.6213], ["O", 0.3195, 0.6956, 0.9434], ["O", 0.8783, 0.9729, 0.5134], ["O", 0.7235, 0.2602, 0.735], ["Hf", 0.1915, 0.802, 0.842], ["O", 0.3151, 0.0113, 0.1016], ["O", 0.8655, 0.5621, 0.3686], ["O", 0.6212, 0.051, 0.201], ["O", 0.1359, 0.2831, 0.17], ["O", 0.2441, 0.4595, 0.0124], ["Mg", 0.093, 0.3488, 0.0055], ["Mg", 0.5658, 0.0072, 0.9024], ["Mg", 0.9732, 0.6861, 0.7397], ["O", 0.3893, 0.1876, 0.7296], ["Mg", 0.0312, 0.2218, 0.6142], ["O", 0.4893, 0.4969, 0.0619], ["N", 0.3077, 0.2696, 0.4889], ["O", 0.8518, 0.11, 0.2979], ["O", 0.0314, 0.0922, 0.7384], ["Mg", 0.9568, 0.2011, 0.1737], ["O", 0.4662, 0.6558, 0.3999], ["Mg", 0.2252, 0.8591, 0.5567], ["Hf", 0.8751, 0.5388, 0.9906], ["Mg", 0.551, 0.2469, 0.777], ["O", 0.0551, 0.1731, 0.4403], ["O", 0.0838, 0.8217, 0.6966], ["O", 0.6924, 0.2883, 0.1495], ["O", 0.4851, 0.8771, 0.9933], ["Mg", 0.1746, 0.3016, 0.3544], ["Hf", 0.4252, 0.0867, 0.2198], ["O", 0.3104, 0.7662, 0.7104], ["Mg", 0.9915, 0.0919, 0.916], ["Hf", 0.5682, 0.3378, 0.0221], ["O", 0.8671, 0.7355, 0.068], ["Hf", 0.7228, 0.3586, 0.5894], ["O", 0.1639, 0.2896, 0.7035], ["O", 0.2129, 0.7046, 0.4795], ["O", 0.0355, 0.0273, 0.1704], ["Mg", 0.1846, 0.1182, 0.1231], ["O", 0.6046, 0.178, 0.9407], ["N", 0.5209, 0.9705, 0.7316], ["O", 0.8321, 0.8501, 0.7243], ["Mg", 0.2286, 0.6156, 0.632], ["Hf", 0.172, 0.6178, 0.0658], ["O", 0.5706, 0.7581, 0.5928], ["O", 0.8812, 0.1869, 0.0078], ["Hf", 0.526, 0.8243, 0.4114], ["O", 0.9167, 0.3434, 0.2679], ["O", 0.5002, 0.1527, 0.3843], ["O", 0.258, 0.4908, 0.7654], ["Hf", 0.3327, 0.3532, 0.6443], ["Hf", 0.2188, 0.1192, 0.784], ["Mg", 0.8178, 0.2995, 0.88], ["Hf", 0.7962, 0.8208, 0.8998], ["Hf", 0.3494, 0.8359, 0.0953], ["Hf", 0.2473, 0.5961, 0.3559], ["O", 0.1076, 0.6415, 0.2359], ["O", 0.7203, 0.4377, 0.9337], ["O", 0.7838, 0.5379, 0.1528], ["Mg", 0.0033, 0.4977, 0.2583], ["Hf", 0.4931, 0.7884, 0.7554], ["O", 0.6194, 0.9855, 0.4888], ["O", 0.1652, 0.8129, 0.058], ["Mg", 0.9691, 0.9464, 0.6661], ["N", 0.5262, 0.3639, 0.5839], ["N", 0.4923, 0.5912, 0.7526], ["O", 0.9192, 0.8375, 0.273], ["O", 0.7042, 0.531, 0.6248], ["Hf", 0.0037, 0.8618, 0.1052], ["Mg", 0.0863, 0.4407, 0.7621], ["O", 0.3462, 0.5136, 0.5434], ["O", 0.2743, 0.1359, 0.2901], ["O", 0.394, 0.9105, 0.4932], ["Mg", 0.7265, 0.1196, 0.0674], ["O", 0.3537, 0.4393, 0.2932], ["O", 0.1294, 0.9428, 0.4318], ["Mg", 0.9017, 0.2482, 0.4143], ["Mg", 0.3078, 0.3593, 0.1431], ["O", 0.441, 0.2492, 0.1306], ["O", 0.0768, 0.6629, 0.903], ["O", 0.9632, 0.4038, 0.883], ["O", 0.716, 0.9527, 0.9936], ["O", 0.2399, 0.9659, 0.87]]}, "run_times": ["r²SCAN and HSE06 on the channel's crystal in our DFT code (4 atoms): 11 s on 16 vCPUs (Intel Xeon).", "melt, quench and vibrations of the glass with PET-MAD, 6 runs (112 atoms): 1,973 to 2,738 s each on 4 vCPUs (AMD EPYC).", "r²SCAN relaxation of the glass in our DFT code, 6 runs (112 atoms): 167 to 360 s each on 16 vCPUs (AMD EPYC, Intel Xeon).", "levels of the glass in our DFT code, once with HSE06 and twice with dielectric-dependent PBE0, 6 runs (112 atoms): 385 to 897 s each on 16 vCPUs (AMD EPYC, Intel Xeon).", "melt and quench of the insulator on the channel with PET-MAD, 10 runs (293 atoms): 694 to 1,931 s each on 16 vCPUs (AMD EPYC, Intel Xeon).", "r²SCAN relaxation of the stack in our DFT code, 10 runs (383 atoms): 465 to 1,426 s each on 16 vCPUs (Intel Xeon)."]}